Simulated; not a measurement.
{"formula": "Rb3LaCe2Te6", "space_group": "C2/m", "property": "orbital make-up of the electronic states", "method": {"name": "r²SCAN+rVV10, with Löwdin's projections of the states", "program": "our DFT code", "known_error": "In our tests on 61 crystals, our DFT code and VASP agreed within 0.05 eV on a centre and 1 point on a share nine times in ten, but another choice of orbitals often changes a share by 10 to 60% of itself, and typically moves a centre by 0.1 eV, or by 0.3 for an early metal's d and 0.7 for a metal's p."}, "notes": ["Our DFT code projects the states on free atoms' orbitals, made orthogonal by Löwdin's method, and our own script averages over energy, so counts and shares are approximate.", "A shell's centre is the mean energy of the middle 80% of its filled states, over all its element's atoms, and its marks are the means around their 10% and 90% points. Its count includes its share of the bonds, so a formally empty shell has one too.", "Energies are from the valence-band top, and states are counted down to −12 eV, or −17 for Rb 4p, La 5d, Ce 5d, Te 5s and Te 5p. A shell may have gaps between its marks, so its centre is a mean and needn't be a level. Weight in a distant band can pull a mark far out, and the centre too.", "The shares of the highest filled and the lowest empty state are means over any states that are degenerate with them. Those within 0.3 eV can differ, since a flatter band nearby can outweigh that state.", "The rest of the states lies in shells that aren't named, such as most elements' outer s, or in no orbital, as between the atoms. Most metals' empty p shells aren't projected on, so their neighbours' counts and shares take in part of that weight.", "The d shells of La and Ce are wide enough to take in part of the neighbours' states, so their weight in the filled states can be too high.", "The f shell of La is empty in the free atom, so its count is mixed in from other states, and its weight in the filled states depends much on the projection.", "These states are calculated without spin–orbit coupling, which would split Ce 4f, Rb 4p and Te 5p.", "The remaining notes are on the crystal's structure and ground state.", "r²SCAN leaves the 4f electron of trivalent Ce at the Fermi level, which can make an insulator a metal. A partly filled 4f shell has several states in r²SCAN, and a calculation can end in one that is up to 0.1 eV per atom above the lowest.", "r²SCAN+rVV10 can choose the wrong magnetic order, or give one to a crystal that really has none."], "caution": "The crystal's structure or ground state is in some doubt; see the notes after the results.", "structure": {"cell": {"a": 8.115, "b": 14.056, "c": 8.835, "beta": 107.83}, "sites": [["Rb", "2a", 0, 0, 0], ["Rb", "4g", 0, 0.3339, 0], ["La", "2d", 0, 0.5, 0.5], ["Ce", "4h", 0, 0.1667, 0.5], ["Te", "4i", 0.2339, 0, 0.7086], ["Te", "8j", 0.2374, 0.3322, 0.7088]], "relaxed_in": "r²SCAN+rVV10", "starting_structure": "a calculated one from the Alexandria database"}, "values": {"filled_shells": {"Rb 4p": {"electrons_per_atom": 6.0, "centre_eV": -11.52, "lower_mark_eV": -11.7, "upper_mark_eV": -11.1}, "La 5d": {"electrons_per_atom": 1.8, "centre_eV": null, "lower_mark_eV": null, "upper_mark_eV": -1.7}, "La 4f": {"electrons_per_atom": 0.2, "centre_eV": -1.47, "lower_mark_eV": -3.5, "upper_mark_eV": -1.0}, "Ce 5d": {"electrons_per_atom": 1.8, "centre_eV": null, "lower_mark_eV": null, "upper_mark_eV": -1.7}, "Ce 4f": {"electrons_per_atom": 1.2, "centre_eV": -0.15, "lower_mark_eV": -1.4, "upper_mark_eV": 0.0}, "Te 5s": {"electrons_per_atom": 1.7, "centre_eV": -10.33, "lower_mark_eV": -10.9, "upper_mark_eV": -10.1}, "Te 5p": {"electrons_per_atom": 4.8, "centre_eV": -1.97, "lower_mark_eV": -2.8, "upper_mark_eV": -1.2}}, "shares_within_0.3_eV_of_the_valence_band_top_percent": {"Ce 4f": 100}, "shares_within_0.3_eV_of_the_conduction_band_bottom_percent": {"Ce 4f": 88, "Ce 5d": 4, "La 5d": 3, "Te 5p": 3, "the rest": 2}, "shares_of_the_highest_filled_state_percent": {"Ce 4f": 100}, "shares_of_the_lowest_empty_state_percent": {"Ce 4f": 90, "La 5d": 4, "Ce 5d": 3, "Te 5p": 1, "the rest": 2}}, "ground_state": {"method": "r²SCAN+rVV10", "program": "our DFT code", "energy_above_hull_meV_per_atom": 0, "magnetic_order": "antiferromagnetic"}, "notes_on_the_results": {"notes": ["Part of La 5d lies far down, among the s bands, which pull its lower mark down to −8.8 eV, and can pull its centre too, which comes out at −2.74 eV, so neither is given as a value.", "Part of Ce 5d lies far down, among the s bands, which pull its lower mark down to −8.8 eV, and can pull its centre too, which comes out at −2.73 eV, so neither is given as a value.", "The highest energy at which Rb 4p holds most of the states is −11.39 eV, and the next band begins 0.45 eV above that.", "The remaining notes are on the crystal's structure and ground state.", "Beside the open 4f shell of trivalent Ce, the gap in r²SCAN+rVV10 usually opens at the 4f levels, and one of this size was typically a third of HSE06's in our tests."]}, "run_times": {"this_property": ["Our DFT code, r²SCAN+rVV10 single point with density of states (12 atoms, 48 k-points, 448-point k-mesh for the density of states, spin-polarised): 5.6 min on 16 vCPUs (Intel Xeon)."]}}